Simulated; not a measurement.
{"formula": "CsPbBr3", "space_group": "Pnma", "property": "the elastic constants, and the bulk, shear and Young's moduli, in HSE06+D3", "method": {"name": "small strains in HSE06, starting from the crystal as relaxed in HSE06+D3", "program": "dft", "run_in": "HSE06+D3", "as_run": ["The DFT code strained the relaxed crystal in HSE06+D3. Its stresses are corrected for a coarse k-mesh by runs of r²SCAN+rVV10."], "by_quantity": ["bulk modulus: HSE06+D3, Hill's mean"], "in_general": "The crystal is relaxed in HSE06, with D3 dispersion if its ground state is in HSE06+D3 or has layers, chains or molecules, and strained slightly along each independent direction, in its magnetic order. Each cell's atoms are relaxed on a coarse k-mesh, and r²SCAN's change of stress on a fine one corrects for that, except in magnetic, correlated or nearly gapless insulators. The moduli are Hill's means at 0 K. The DFT code relaxes the crystal and each strained cell's atoms, and gives the stresses. Our own scripts combine them and fit the constants."}, "notes": ["The DFT code strained the relaxed crystal in HSE06+D3. Its stresses are corrected for a coarse k-mesh by runs of r²SCAN+rVV10."], "caution": "Some of these results are doubtful; see the notes after them.", "values": {"bulk_modulus_in_HSE06+D3_in_GPa": 19, "shear_modulus_in_HSE06+D3_in_GPa": 7, "Young's_modulus_in_HSE06+D3_in_GPa": 18}, "structure": {"cell": {"a": 8.362, "b": 11.672, "c": 7.901}, "sites": [["Cs", "4c", 0.0714, 0.25, 0.4778], ["Pb", "4a", 0, 0, 0], ["Br", "4c", 0.4939, 0.25, 0.5755], ["Br", "8d", 0.1948, 0.5385, 0.6884]], "relaxed_in": "HSE06+D3", "starting_structure": "a measured one from the Crystallography Open Database"}, "notes_on_the_results": {"notes": ["Elastic constants in GPa (atoms relaxed under strains of about 1%, x along a and y in the plane of a and b): C₁₁ = 31.4, C₁₂ = 14.0, C₁₃ = 18.1, C₂₂ = 37.9, C₂₃ = 14.5, C₃₃ = 18.2, C₄₄ = 6.2, C₅₅ = 12.2, C₆₆ = 7.6.", "A polycrystal, by Hill's mean: bulk modulus 18.9 GPa, shear modulus 6.8 GPa, Young's modulus 18.3 GPa, Poisson's ratio 0.34. The crystal is so anisotropic that the mean is only a rough guide, since Reuss's and Voigt's bounds put the shear modulus between 5.7 and 7.9 GPa.", "Held at the hybrid's lattice and not its own, and with its atoms relaxed, r²SCAN+rVV10 gives a bulk modulus of 20.4 GPa and a shear modulus of 6.8 GPa."]}, "run_times": {"this_calculation": ["r²SCAN+rVV10 relaxation in a fixed cell for the elastic constants, 7 runs (20 atoms, 24 k-points): from 40 s to 50 s (both of those: 5 steps) on 16 vCPUs (AMD EPYC), summing to 5.2 min.", "HSE06+D3 relaxation in a fixed cell for the elastic constants, 6 runs (20 atoms, 4 k-points, 3 steps): 2.4 to 5.5 min each on 16 vCPUs (AMD EPYC), summing to 19 min.", "r²SCAN+rVV10 single point for the elastic constants, 6 runs (20 atoms, 4 k-points): 22 to 23 s each on 4 vCPUs (AMD EPYC), summing to 2.3 min.", "r²SCAN+rVV10 single point for the elastic constants, 6 runs (20 atoms, 24 k-points): 9 to 22 s each on 16 vCPUs, summing to 84 s.", "Together these used 7.0 vCPU-hours."]}}